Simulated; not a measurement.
{"formula": "Zr6AlSn", "space_group": "P-6m2", "property": "optical response and colour of a metal", "method": {"name": "r²SCAN", "program": "dft", "known_error": "In our tests on 21 metals, its reflectance near 633 nm missed the measured one by 4 percentage points in the median, but by 19 to 28 in copper, TiN and AuAl₂, and in an earlier test by 38 in VN."}, "notes": ["The spectrum is that of independent particles, without local fields or spin–orbit coupling. The free electrons' damping isn't calculated, but taken as 0.1 eV. The transitions between bands are smeared by 0.1 eV, and their lifetimes, which would smooth peaks and dips, are left out.", "A reflectance is a flat surface's at normal incidence, and the colour is that of its mirror reflection in daylight. They and ε are means over polarisations. The film is free-standing and has that mean ε, and the sunlight is AM1.5G. The sphere is far smaller than the wavelength, and a value for a range is a mean over photon energy.", "The lowest plasmon is taken as the first energy at which ε₁ rises through zero with an ε₂ under 2, or under 5 if that zero is sharp. The strongest peak of energy loss can lie far higher. Over 8 eV ε₁ often grazes zero, so the plasmon can be many eV wide, and another zero could have counted. Its energy hasn't been tested against measurement."], "values": {"unscreened_plasma_energy_of_free_electrons_eV": 2.72, "least_unscreened_plasma_energy_over_polarisations_eV": 2.16, "polarisation_of_plasmon_and_onset": "along c", "lowest_plasmon_eV": 16.33, "interband_onset_eV": null, "reflectance_percent": {"450 nm": 55, "550 nm": 54, "633 nm": 56, "650 nm": 55}, "permittivity_at_633_nm": {"ε1": 0.43, "ε2": 23}, "interband_ε2": {"0.5 eV": 80, "0.75 eV": 58, "1 eV": 52, "1.25 eV": 39, "1.5 eV": 27, "2 eV": 22, "3 eV": 15, "5 eV": 7.4}, "colour_CIELAB": {"L*": 79, "a*": 0, "b*": 0, "C*": 0}, "sunlight_absorbed_by_an_opaque_piece_percent": 40, "daylight_through_a_10_nm_film_percent": 20, "width_of_hyperbolic_range_eV": 0.0, "absorption_of_a_small_sphere_in_water_um2_per_um3": {"400 to 700 nm": 14, "700 to 1350 nm": 4.7}, "mean_interband_ε2_from_800_to_2500_nm": 49}, "structure": {"cell": {"a": 6.259, "c": 5.124}, "sites": [["Zr", "3j", 0.4972, 0.5028, 0], ["Zr", "3k", 0.8373, 0.1627, 0.5], ["Al", "1a", 0, 0, 0], ["Sn", "1d", "1/3", "2/3", 0.5]], "relaxed_in": "r²SCAN", "starting_structure": "a calculated one from the Alexandria database"}, "ground_state": {"method": "r²SCAN", "program": "dft", "energy_above_hull_meV_per_atom": 34, "magnetic_order": "none"}, "notes_on_the_results": {"notes": ["The free electrons' plasma energy is 2.72 eV (2.2 across c and 3.6 along c). The plasmon is given for light polarised along c, where the crystal conducts best. That polarisation's ε₁ first rises through zero at 0.81 eV, but with an ε₂ of 46 that is too damped to count as a plasmon. The lowest zero that is sharp, or has little loss, is the plasmon at 16.33 eV.", "For light polarised along c, the ε₂ of the transitions between bands is already over 1 at 0.3 eV, the lowest energy that is looked at, so no onset is given. A clear window, in which it stays under 1 just above the plasmon, is looked for only where the plasmon lies under 5 eV.", "At 633 nm, by axis, ε is −0.31 + 23i across c and 1.9 + 24i along c.", "The absorption of a small sphere of it in water has no strong, clear peak between 0.5 and 5 eV, but rises to 69 μm² per μm³ by 5 eV. The sphere's plasmon needs ε₁ near −3.5 and a small ε₂.", "From 0.3 eV, the lowest energy that is looked at, to 0.81 eV, ε₁ is negative for one polarisation and positive for another, and that is the widest of several such stretches. But to count as hyperbolic it has to be larger in size than ε₂ in both, and no such range is 0.05 eV wide. Within that stretch it comes nearest at 0.32 eV, where ε is 43 + 118i across c and −54 + 108i along c.", "The remaining notes are on the crystal's structure and ground state.", "Another structure of this formula, one built by analogy with a form of Zr₆InAl, in space group P4/mmm, lies 9 meV per atom below the crystal."]}, "run_times": {"this_property": ["r²SCAN single point with independent-particle optics (8 atoms, 441 k-points, 126 bands, k·p interpolation between the k-points): 67 s on 4 vCPUs (AMD EPYC)."]}}